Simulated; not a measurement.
{"formula": "Ag4Cu2F9", "space_group": "C2/c", "property": "relaxed structure and formation energy", "method": {"name": "r²SCAN", "program": "dft", "known_error": "On oxides and halides in our tests, it missed measured formation enthalpies by 0.07 eV per atom and volumes by 1% on average. Its competing phases and elements may have used any of our builds. Put on one zero, their energies agreed within 0.13 meV per atom in nine of ten, but about one magnetic run in fifty ended in another state."}, "notes": ["The hull is built from a list of measured and predicted phases of these elements, in the same method. Most of those were relaxed by a learned potential and then loosely by DFT, which in a few left the potential's cell as it was.", "In our tests the cohesive energies of 22 transition metals missed by 0.4 eV per atom on average, and a compound carries its elements' errors in proportion.", "The states at the Fermi level are averaged over about 0.1 eV.", "A label such as Ag1 counts that element's sites, in the structure's order.", "The formation energy is relative to fcc Ag, fcc Cu and F₂ molecules.", "Our list of phases has no other structure of this formula, so none was compared.", "Without a U, r²SCAN can turn an insulating oxide or halide with moments into a metal.", "r²SCAN can give a metal moments that are too large, or that the real one lacks, and can choose the wrong order."], "values": {"formation_energy_eV_per_atom": -1.432, "energy_above_hull_meV_per_atom": 57, "cohesive_energy_eV_per_atom": 3.24, "band_gap_eV": 0.0, "states_at_fermi_level_per_eV_per_atom": 0.4, "unenhanced_sommerfeld_coefficient_mJ_per_K2_per_mol_of_atoms": 0.94, "density_g_per_cm3": 5.78, "volume_Å3_per_atom": 13.98, "magnetic_order": "ferromagnetic", "kind_of_order_is_decided_in_this_method": true, "net_moment_μB_per_formula_unit": 3.0, "dimensions_of_bonding": 3, "is_polar": false, "nearest_neighbours_Å": {"Cu–F": 1.87, "Ag–F": 2.3}, "neighbours": {"Ag1": "6 F at 2.31 to 2.51 Å and 1 Ag at 3.02 Å", "Ag2": "6 F at 2.30 to 2.68 Å and 2 Ag at 3.02 and 3.16 Å [AgF₆ octahedron, uneven bonds, angles 77 to 110°]", "Cu": "6 F (5 at 1.87 to 2.00 and 1 at 2.28 Å) [CuF₆ octahedron, uneven bonds, angles 74 to 101°]", "F1": "2 Cu at 2.00 Å (92° apart) and 2 Ag at 2.42 Å", "F2, F4 and F5": "1 Cu at 1.87 to 2.00 Å and 3 Ag at 2.30 to 2.68 Å", "F3": "2 Cu at 1.94 and 2.28 Å and 2 Ag at 2.31 and 2.35 Å"}, "shortest_distances_of_other_pairs_Å": {"Cu–Cu": 2.87, "Ag–Cu": 3.33}, "lowest_mixture_of_other_formulas": [{"formula": "Ag3CuF6", "space_group": "P2_1/c", "share_of_atoms": 0.667, "formation_energy_eV_per_atom": -1.444, "structure_is_from": "OQMD"}, {"formula": "AgCuF3", "space_group": "P-1", "share_of_atoms": 0.333, "formation_energy_eV_per_atom": -1.578, "structure_is_from": "the Materials Project"}], "energy_above_that_mixture_meV_per_atom": 57}, "structure": {"cell": {"a": 10.157, "b": 5.659, "c": 14.605, "beta": 92.09}, "sites": [["Ag", "8f", 0.1653, 0.022, 0.1891], ["Ag", "8f", 0.1748, 0.0085, 0.9826], ["Cu", "8f", 0.0055, 0.4737, 0.8484], ["F", "4e", 0, 0.2802, 0.25], ["F", "8f", 0.0083, 0.1872, 0.5832], ["F", "8f", 0.1269, 0.3254, 0.767], ["F", "8f", 0.1341, 0.3722, 0.096], ["F", "8f", 0.1604, 0.3789, 0.4154]], "relaxed_in": "r²SCAN", "before_relaxation": {"source": "a calculated one from the Alexandria database", "space_group": "C2/c", "cell": {"a": 10.21, "b": 5.753, "c": 15.093, "beta": 90.93}, "sites": [["Ag", "8f", 0.1632, 0.0258, 0.1872], ["Ag", "8f", 0.1747, 0.0018, 0.9822], ["Cu", "8f", 0.0065, 0.4699, 0.8475], ["F", "4e", 0, 0.2836, 0.25], ["F", "8f", 0.0075, 0.1824, 0.5838], ["F", "8f", 0.1294, 0.3193, 0.7643], ["F", "8f", 0.1367, 0.3714, 0.0967], ["F", "8f", 0.1622, 0.3832, 0.4131]]}}, "notes_on_the_results": {"notes": ["DFT reaches this structure both by itself and after a learned potential has taken the relaxation's first steps. No distortion of lower symmetry was looked for, except any that an order of spins or orbitals brings, so the crystal may be unstable against one.", "Through its 6 F, Ag1 shares a face with 1 Ag, edges with 3 Cu, and corners with 6 Ag (Ag–F–Ag 106 to 123°) and 3 Cu. Through its 6 F, Ag2 shares a face with 1 Ag, edges with 3 Ag, and corners with 3 Ag (Ag–F–Ag 114 to 123°) and 6 Cu. Through its 6 F, Cu shares a face with 1 Cu, edges with 3 Ag, and corners with 9 Ag.", "Its Fermi level lies about 0.2 eV below a gap of about 0.6 eV, with 2 holes between them for every 30 atoms."]}, "run_times": {"relaxation_and_ground_state": ["The learned potential PET-MAD, first guess at the structure, which DFT may not use (30 atoms): 17 s on 4 vCPUs (AMD EPYC).", "r²SCAN single point, 26 runs: from 12 s (30 atoms, 24 k-points, spin-polarised) to 4.1 min (120 atoms, 60 k-points, spin-polarised) on 16 vCPUs (AMD EPYC), summing to 20 min.", "r²SCAN relaxation, 3 runs (30 atoms, spin-polarised): from 30 s (98 k-points, 2 steps) to 1.8 min (98 k-points, 12 steps) on 16 vCPUs (AMD EPYC), summing to 3.0 min.", "r²SCAN single point with band energies, 2 runs (30 atoms, 240 k-points, spin-polarised): 62 s (bands at 5 k-points) and 84 s (bands at 164 k-points) on 16 vCPUs (AMD EPYC).", "Together these used 6.8 vCPU-hours."]}}